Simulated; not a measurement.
{"formula": "AgMn2Se4", "space_group": "Fd-3m", "property": "electric field gradients and quadrupole couplings", "method": {"name": "r²SCAN", "program": "dft", "known_error": "In our tests on 74 crystals, none a known magnet or with a U, 83 quadrupole couplings lay typically 10% from the measured ones, but small ones can be far off, and in four salts with nearly degenerate d orbitals Fe's Mössbauer splittings were mostly 1.6 to 3 times too large."}, "notes": ["The gradients are for atoms at rest. Vzz is the tensor's principal value of largest size. A coupling is the size of eQVzz/h, for the isotope's tabulated quadrupole moment Q (Stone, IAEA, INDC(NDS)-0833, 2021).", "The gradients are those of the magnetic state, whose order, uneven filling of the orbitals or slight distortion can give a site a gradient or an asymmetry that the structure's symmetry forbids. Where it makes a site's atoms differ, the largest is given. An NQR line leaves out the hyperfine field of that order, which would split it.", "The remaining notes are on the crystal's structure and ground state.", "Without a U, r²SCAN can turn an insulating sulfide or selenide with moments into a metal, as r²SCAN did GaV₄S₈ in our tests, though most such metals had no gap in HSE06 either.", "r²SCAN can give a metal moments that are too large, or that the real one lacks, and can choose the wrong order."], "caution": "Some of these results are doubtful; see the notes after them.", "structure": {"origin_choice": 2, "cell": {"a": 10.754}, "sites": [["Ag", "8a", 0.125, 0.125, 0.125], ["Mn", "16d", 0.5, 0.5, 0.5], ["Se", "32e", 0.2629, 0.2629, 0.2629]], "relaxed_in": "r²SCAN", "starting_structure": "a calculated one, made by putting other elements into a structure from the Materials Project or the Crystallography Open Database and relaxing it with the learned potential PET-OMat"}, "values": {"sites": {"Ag": {"Vzz_1e21_V_per_m2": 0.0}, "Mn": {"Vzz_1e21_V_per_m2": -0.96, "asymmetry": 0.0, "Vzz_axis": "along ⟨111⟩", "isotope": "55Mn", "quadrupole_coupling_size_MHz": 7.64, "highest_NQR_line_MHz": 2.29}, "Se": {"Vzz_1e21_V_per_m2": 1.23, "asymmetry": 0.0}}}, "ground_state": {"method": "r²SCAN", "program": "dft", "energy_above_hull_meV_per_atom": 0, "magnetic_order": "ferromagnetic"}, "notes_on_the_results": {"notes": ["Among the atoms of Mn, Vzz lies along 4 different directions.", "By Löwdin's projections, Mn's d orbitals hold 5.36 electrons, and dxy + dx²−y² − (dxz + dyz)/2 − dz² is −0.02, with z along the axis of Vzz. These counts move charge from anions to cations, so they compare only between sites with like neighbours, and to about 0.03 electron. A positive imbalance makes Vzz more positive, but uneven p orbitals, which aren't counted, often outweigh it.", "At Se, a coarser mesh of k-points may change the gradient by up to a quarter, or by 0.04 × 10²¹ V/m² where it is small.", "The remaining notes are on the crystal's structure and ground state.", "The Mn ions lie on a symmetry axis and, by a rough count from the net moment, may have their d level partly filled, and no run started from a Jahn–Teller distortion that alternates from ion to ion. So r²SCAN could have missed a gap that needs such a distortion, or an order of the orbitals or charges."]}, "run_times": {"this_property": ["r²SCAN single point with electric field gradients, 2 runs (14 atoms, spin-polarised): 34 s (7×7×7 k-mesh) and 55 s (9×9×9 k-mesh) on 16 vCPUs (Intel Xeon).", "r²SCAN single point (14 atoms, 7×7×7 k-mesh, spin-polarised): 39 s on 16 vCPUs (Intel Xeon).", "Together these used 34 vCPU-minutes."]}}